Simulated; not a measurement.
{"formula": "YNi2Al3", "space_group": "P6/mmm", "property": "electric field gradients and quadrupole couplings", "method": {"name": "r²SCAN", "program": "our DFT code", "known_error": "In our tests on 74 crystals, 83 quadrupole couplings of various elements lay typically 10% from the measured ones, and within 25% four times in five, though small ones can be far off."}, "notes": ["The gradients are for atoms at rest. Vzz is the tensor's principal value of largest size. A coupling is the size of eQVzz/h, for the isotope's tabulated quadrupole moment Q (Stone, IAEA, INDC(NDS)-0833, 2021).", "The gradient at Ni is less sure than the known error says. In our repeats of gradients over 0.3 × 10²¹ V/m² that passed our other checks, our DFT code's and VASP's sizes differed by over a quarter at 17 of 48 sites of Ni and 12 of 44 of Ir, against 4% of all others.", "The remaining notes are on the crystal's structure and ground state.", "A crystal with this formula and space group has been made, but this one began from another, predicted structure, and needn't have the same arrangement of atoms."], "caution": "Some of these results are doubtful; see the notes after them.", "structure": {"cell": {"a": 5.232, "c": 3.968}, "sites": [["Y", "1a", 0, 0, 0], ["Ni", "2c", "1/3", "2/3", 0], ["Al", "3g", 0.5, 0, 0.5]], "relaxed_in": "r²SCAN", "starting_structure": "a calculated one from the Alexandria database"}, "values": {"sites": {"Y": {"Vzz_1e21_V_per_m2": 5.48, "asymmetry": 0.0}, "Ni": {"Vzz_1e21_V_per_m2": 0.63, "asymmetry": 0.0, "isotope": "61Ni", "quadrupole_coupling_size_MHz": 2.46, "highest_NQR_line_MHz": 1.23}, "Al": {"Vzz_1e21_V_per_m2": -2.01, "asymmetry": 0.84, "Vzz_axis": "along c", "isotope": "27Al", "quadrupole_coupling_size_MHz": 7.12, "highest_NQR_line_MHz": 1.94}}}, "ground_state": {"method": "r²SCAN", "program": "our DFT code", "energy_above_hull_meV_per_atom": 25, "magnetic_order": "none"}, "notes_on_the_results": {"notes": ["By Löwdin's projections, Al's p orbital along the axis of Vzz holds 0.97 electrons, and the two across it 0.77 each on average. These counts move charge from anions to cations, so they compare only between sites with like neighbours, and to about 0.03 electron. In our tests such counts followed large changes of a gradient, but not always those of about 10%.", "At Y and Ni, a coarser mesh of k-points may change the gradient by up to a quarter, or by 0.04 × 10²¹ V/m² where it is small.", "Where the asymmetry is near 1, Vzz's sign and axis say little.", "The remaining notes are on the crystal's structure and ground state.", "The crystal lies 25 meV per atom above another structure of this formula, one from the Materials Project in space group P6/mmm too but with its atoms arranged differently."]}, "run_times": {"this_property": ["Our DFT code, r²SCAN single point with electric field gradients (6 atoms, 5,376 k-points): 9 s on 16 vCPUs (AMD EPYC).", "Our DFT code, r²SCAN single point with electric field gradients (6 atoms, 2,304 k-points): 15 s on 4 vCPUs (AMD EPYC).", "Our DFT code, r²SCAN single point (6 atoms, 1,300 k-points): 13 s on 4 vCPUs (AMD EPYC).", "Together these used 4.3 vCPU-minutes."]}}